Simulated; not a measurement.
{"formula": "La2Pt4InSn3", "space_group": "P-4m2", "property": "relaxed structure and formation energy", "method": {"name": "r²SCAN", "program": "our DFT code", "known_error": "On alloys and other crystals with few anions or none in our tests, it missed measured formation enthalpies by 0.05 eV per atom and volumes by 1.5% on average. Its competing phases and elements may have used any of our builds. Put on one zero, their energies agreed within 0.13 meV per atom in nine of ten, but about one magnetic run in fifty ended in another state."}, "notes": ["A learned potential took the relaxation's first steps, and DFT finished it. No distortion of lower symmetry was looked for, except any that an order of spins or orbitals brings, so the crystal may be unstable against one.", "The values with spin–orbit coupling rest on a further run, with no atom moved. All the others leave it out. In our tests on six compounds, our DFT code and VASP differed by 0.01 eV per atom on average in the coupling's effect on the formation energy.", "The hull is built from a list of measured and predicted phases of these elements, in the same method. Most of those were relaxed by a learned potential and then loosely by DFT, which in a few left the potential's cell as it was.", "In our tests the cohesive energies of 22 transition metals missed by 0.4 eV per atom on average, and a compound carries its elements' errors in proportion.", "The states at the Fermi level are averaged over about 0.1 eV.", "A label such as Pt1 counts that element's sites, in the structure's order.", "Our list of phases has no other structure of this formula, so none was compared.", "r²SCAN puts grey tin, the reference for Sn, about 0.1 eV per atom too far below white tin, the metal (against the real difference in Mehl et al., arXiv:2010.07168). So a metal's formation energy can be about 0.1 eV too high for each Sn atom, as our fit to measured intermetallics also finds, with a wide scatter. That changes its energy above the hull only where elemental Sn is a competing phase."], "values": {"formation_energy_eV_per_atom": -0.972, "energy_above_hull_meV_per_atom": 5, "cohesive_energy_eV_per_atom": 5.25, "band_gap_eV": 0.0, "states_at_fermi_level_per_eV_per_atom": 0.52, "unenhanced_sommerfeld_coefficient_mJ_per_K2_per_mol_of_atoms": 1.22, "density_g_per_cm3": 11.17, "volume_Å3_per_atom": 22.73, "magnetic_order": "none", "formation_energy_with_spin_orbit_eV_per_atom": -0.947, "band_gap_with_spin_orbit_eV": 0.0, "states_at_fermi_level_with_spin_orbit_per_eV_per_atom": 0.52, "dimensions_of_bonding": 3, "is_polar": false, "nearest_neighbours_Å": {"Pt–Sn": 2.6, "Pt–In": 2.7, "La–Sn": 3.49}, "neighbours": {"La": "6 Sn (4 at 3.49 and 2 at 3.58 Å), 8 Pt (4 at 3.50 and 4 at 3.51 Å) and 2 In at 3.58 Å [1 more Sn at 3.99 Å]", "Pt1 and Pt2": "4 Sn at 2.67 Å, 4 Pt at 3.25 Å and 4 La at 3.50 Å", "Pt3": "3 Sn (1 at 2.60 and 2 at 2.70 Å), 2 In at 2.70 Å and 4 La at 3.51 Å", "In": "4 Pt at 2.70 Å, 4 Sn at 3.25 Å and 4 La at 3.58 Å [distorted cuboctahedron]", "Sn1": "4 Pt at 2.70 Å, 4 In at 3.25 Å and 4 La at 3.58 Å [distorted cuboctahedron]", "Sn2": "5 Pt (1 at 2.60 and 4 at 2.67 Å) and 4 La at 3.49 Å [1 more La at 3.99 Å]"}, "lowest_mixture_of_other_formulas": [{"formula": "LaPt2Sn2", "space_group": "P2_1/c", "share_of_atoms": 0.75, "formation_energy_eV_per_atom": -0.991, "structure_is_by_analogy": true}, {"formula": "LaPt2In2", "space_group": "P2_1/m", "share_of_atoms": 0.25, "formation_energy_eV_per_atom": -0.937, "structure_is_by_analogy": true}], "energy_above_that_mixture_meV_per_atom": 5}, "structure": {"cell": {"a": 4.598, "c": 10.751}, "sites": [["La", "2g", 0, 0.5, 0.2449], ["Pt", "1a", 0, 0, 0], ["Pt", "1b", 0.5, 0.5, 0], ["Pt", "2g", 0, 0.5, 0.6321], ["In", "1c", 0.5, 0.5, 0.5], ["Sn", "1d", 0, 0, 0.5], ["Sn", "2g", 0, 0.5, 0.8736]], "relaxed_in": "r²SCAN", "before_relaxation": {"source": "a calculated one from the Alexandria database", "space_group": "P-4m2", "cell": {"a": 4.635, "c": 10.762}, "sites": [["La", "2g", 0, 0.5, 0.243], ["Pt", "1a", 0, 0, 0], ["Pt", "1b", 0.5, 0.5, 0], ["Pt", "2g", 0, 0.5, 0.6327], ["In", "1c", 0.5, 0.5, 0.5], ["Sn", "1d", 0, 0, 0.5], ["Sn", "2g", 0, 0.5, 0.8743]]}}, "notes_on_the_results": {"notes": ["The formation energy is relative to double hcp La, fcc Pt, tetragonal In and grey Sn.", "No lower state came from starting with parallel or opposed spins."]}, "run_times": {"relaxation_and_ground_state": ["The learned potential PET-MAD, first guess at the structure, which DFT may not use (10 atoms): 10 s on 4 vCPUs (Intel Xeon).", "Our DFT code, r²SCAN single point, 9 runs: from 7 s (10 atoms, 144 k-points, light settings) to 30 s (20 atoms, 72 k-points, spin-polarised, light settings) on 4 vCPUs (AMD EPYC), summing to 2.5 min.", "Our DFT code, r²SCAN single point, 2 runs (20 atoms, 72 k-points, spin-polarised, light settings): 17 to 24 s each on 16 vCPUs (AMD EPYC).", "Our DFT code, r²SCAN relaxation (10 atoms, 192 k-points, 5 steps): 10 s on 16 vCPUs (AMD EPYC).", "Our DFT code, r²SCAN single point with band energies (10 atoms, 196 k-points, bands at 121 k-points): 15 s on 16 vCPUs (AMD EPYC).", "Our DFT code, r²SCAN single point with density of states (10 atoms, 147 k-points, 1,176-point k-mesh for the density of states): 14 s on 16 vCPUs (AMD EPYC).", "Our DFT code, r²SCAN+SOC single point with density of states (10 atoms, 147 k-points, 1,176-point k-mesh for the density of states): 54 s on 16 vCPUs (Intel Xeon).", "Together these used 46 vCPU-minutes."]}}